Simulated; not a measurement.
{"formula": "La3Ni4Ga2", "space_group": "C2/m", "property": "surface energy and work function", "of": {"face": "(0 1 0)", "termination": "La3Ni4Ga2, with La3Ni4Ga2 at 2.11 Å beneath it as cut"}, "method": {"name": "r²SCAN on a slab", "program": "dft", "known_error": "In our r²SCAN tests, work functions were 0.2 eV too low on average and up to 0.7 (37 faces of 16 crystals), and five elements' mean surface energies within 21% of measurement; compounds' are untested."}, "notes": ["The slab has no spin, so any moment that Ni would take up at the face is left out.", "The surface stress is rough: in our test on one face of a metal, it went from 0.8 to 1.9 N/m with the mesh and the thickness.", "The slab is bare and stoichiometric. A learned potential (PET-OMat) chose its cut and starting positions, from which r²SCAN relaxed it. A reconstruction may have been missed, and no other thickness was tried."], "structure": {"cell": {"a": 10.274, "b": 4.228, "c": 8.187, "beta": 98.42}, "sites": [["La", "2a", 0, 0, 0], ["La", "4i", 0.3766, 0, 0.6194], ["Ni", "4i", 0.085, 0, 0.6408], ["Ni", "4i", 0.2561, 0, 0.912], ["Ga", "4i", 0.3239, 0, 0.2103]], "relaxed_in": "r²SCAN", "starting_structure": "a calculated one from the Materials Project", "slab": {"atoms": 45, "thickness_A": 10.6, "surface_cell": {"a": 8.19, "b": 10.27, "gamma": 81.6}}}, "values": {"surface_energy_J_per_m2": 1.23, "work_function_eV": 3.13, "tensile_surface_stress_averaged_over_directions_N_per_m": 2.0, "outer_atoms_move_out_from_slab_middle_A": {"Ni": {"least": -0.26, "greatest": -0.15}, "La": {"least": 0.17, "greatest": 0.29}, "Ga": -0.03}}, "ground_state": {"method": "r²SCAN", "program": "dft", "energy_above_hull_meV_per_atom": 18, "magnetic_order": "none"}, "notes_on_the_results": {"notes": ["The cut breaks 14.4 La–Ni (3.00 to 3.28 Å), 9.6 La–Ga (3.39 to 3.41 Å), 9.6 Ni–Ga (2.43 to 2.55 Å), 7.2 La–La (3.68 to 3.83 Å) and 2.4 Ni–Ni (2.57 Å) bonds per nm², for the two new faces together."]}, "run_times": {"this_property": ["The learned potential PET-OMat, first guess at the structure, which DFT may not use (9 atoms): 7 s on 4 vCPUs (Intel Xeon).", "The learned potential PET-OMat, screening and relaxations of candidate slabs, 3 runs (at most 112 atoms): from 28 s (1 face) to 4.3 min (15 faces) on 16 vCPUs (AMD EPYC), summing to 5.5 min.", "r²SCAN relaxation in a fixed cell, 4 runs (cell with vacuum): from 19 s (18 atoms, 81 k-points, 5 steps) to 2.8 min (54 atoms, 27 k-points, 6 steps) on 16 vCPUs, summing to 5.2 min.", "r²SCAN single point, 8 runs: from 16 s (9 atoms, 1,521 k-points) to 79 s (54 atoms, 52 k-points, cell with vacuum) on 16 vCPUs, summing to 6.4 min.", "Together these used 4.6 vCPU-hours.", "These runs were for 4 cuts of its faces together."]}}